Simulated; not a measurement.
{"formula": "Li2SbAsS4", "space_group": "Imma", "property": "Bader charges", "method": {"name": "r²SCAN, with Bader's analysis of the density", "program": "our DFT code", "known_error": "In our tests on over 100 crystals, our DFT code's and VASP's mean charges of an element differed by 0.01 e in the median, and by about 0.3 e at most, in perchlorates, where our DFT code's match a calculation with all the electrons."}, "notes": ["Sites are numbered by element in the order of the structure's list, and are given only where an element's atoms differ by 0.05 e or more.", "A Bader charge is not an oxidation state: in a salt it's usually smaller, and in an alloy it also counts how the atoms share the space.", "Our own script averages the atoms' charges, and gives any maximum of the density on a bond between two like atoms of a non-metal or metalloid to those atoms.", "The values leave out spin–orbit coupling.", "The remaining notes are on the crystal's structure and ground state.", "The gap in r²SCAN is typically 20 to 30% too narrow, by our tests."], "values": {"mean_charges_e": {"Li": 0.9, "Sb": 1.32, "As": 0.94, "S": -1.02}, "charges_of_unlike_sites_e": {"S1": -0.99, "S2": -1.04}, "mean_basin_volumes_Å3": {"Li": 3.8, "Sb": 19.0, "As": 15.7, "S": 27.7}}, "structure": {"cell": {"a": 7.501, "b": 7.644, "c": 10.695}, "sites": [["Li", "4a", 0, 0, 0], ["Li", "4c", 0.25, 0.25, 0.25], ["Sb", "4b", 0, 0, 0.5], ["As", "4d", 0.25, 0.25, 0.75], ["S", "8h", 0, 0.0114, 0.7547], ["S", "8i", 0.241, 0.25, 0.9945]], "relaxed_in": "r²SCAN", "starting_structure": "a calculated one from the Alexandria database"}, "ground_state": {"method": "r²SCAN", "program": "our DFT code", "energy_above_hull_meV_per_atom": 93, "magnetic_order": "none"}, "run_times": {"this_property": ["Our DFT code, r²SCAN single point with Bader charges (16 atoms, 5×5×5 k-mesh): 39 s on 4 vCPUs (Intel Xeon)."]}}